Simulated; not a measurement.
{"formula": "Ni2CoGa", "space_group": "C2/m", "property": "magnetic ground state among collinear orders", "method": {"name": "r²SCAN", "program": "dft", "known_error": "On metals of V to Ni other than oxides and halides in our tests, it told rightly whether a magnet has a net moment or is an antiferromagnet in 82 of 96, made strong magnets' net moments 14% too large on average, and gave moments to 13 of 22 that have no magnetic order. Its competing phases and elements may have used any of our builds. Put on one zero, their energies agreed within 0.13 meV per atom in nine of ten, but about one magnetic run in fifty ended in another state."}, "notes": ["The moments are spins alone, and a site's is that within a sphere whose radius is about 0.4 of its atom's shortest bond.", "A label such as Ni1 counts that element's sites, in the structure's order.", "Moments that are too large can reverse the polarisation's sign, as they do in iron.", "r²SCAN puts the magnetic metals Cr, Fe and Co too low in energy beside many of their compounds, so one that has been made can seem unstable, most of all where that element is among its competing phases.", "In our tests r²SCAN made most magnetic metals' net moments too large, a few by over half. A weak moment can be several times too large, and even a large one may not be real."], "caution": "Some of these results are doubtful; see the notes after them.", "structure": {"cell": {"a": 8.045, "b": 3.521, "c": 7.113, "beta": 116.84}, "sites": [["Ni", "2a", 0, 0, 0], ["Ni", "2c", 0, 0, 0.5], ["Ni", "4i", 0.2515, 0, 0.369], ["Co", "4i", 0.2495, 0, 0.8828], ["Ga", "4i", 0.4904, 0, 0.7404]], "relaxed_in": "r²SCAN", "starting_structure": "a calculated one from the Alexandria database"}, "values": {"magnetic_order": "ferromagnetic", "kind_of_order_is_decided_in_this_method": true, "net_moment_μB_per_formula_unit": 2.28, "magnetisation_T": 0.59, "site_moments_μB": {"Ni1": 0.59, "Ni2": 0.43, "Ni3": 0.23, "Co": 1.76, "Ga": -0.04}, "spin_polarisation_at_fermi_level_percent": -48, "list_of_orders": [{"order": "parallel spins", "energy_meV_per_magnetic_atom": 0}, {"order": "spins opposed in none of the Co–Co pairs at 2.42 Å, none at 3.60 Å and all at 5.11 Å", "energy_meV_per_magnetic_atom": 21}, {"order": "spins opposed in none of the Co–Co pairs at 2.42 Å, all at 3.60 Å and none at 5.11 Å", "energy_meV_per_magnetic_atom": 53}, {"order": "spins opposed in 1/4 of the Co–Co pairs at 2.42 Å, half at 3.60 Å and all at 5.11 Å", "energy_meV_per_magnetic_atom": 64}, {"order": "spins opposed in all of the Co–Co pairs at 2.42 Å, none at 3.60 Å and none at 5.11 Å", "energy_meV_per_magnetic_atom": 117}]}, "ground_state": {"method": "r²SCAN", "program": "dft", "energy_above_hull_meV_per_atom": 83}, "notes_on_the_results": {"notes": ["By their coarse meshes of k-points, the list's energies can be several meV off.", "The polarisation is averaged over about 0.1 eV, and is negative since it favours the minority spin.", "Another structure of this formula, one built by analogy with a form of Ni₂MnGa, in space group I4/mmm, lies 17 meV per atom below the crystal.", "This is the lowest state found from 15 collinear starts. The list's distances and energies, per magnetic atom, are from rougher runs with fewer k-points, on the structure relaxed from parallel spins. With the two compared states relaxed and with the full k-points, the best other state lies 17.3 meV per magnetic atom higher. The list leaves out further states, from +78 up. The atoms that count as magnetic here are 1/4 of the Ni and all of the Co."]}}